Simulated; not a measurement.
{"formula": "LiO2", "space_group": "Immm", "property": "magnetic ground state among collinear orders", "method": {"name": "r²SCAN", "program": "dft", "known_error": "On oxides and halides that come out as metals without a U in our tests, it told rightly whether a magnet has a net moment or is an antiferromagnet in 25 of 44, and gave moments to 32 of 38 that have no magnetic order. Its competing phases and elements may have used any of our builds. Put on one zero, their energies agreed within 0.13 meV per atom in nine of ten, but about one magnetic run in fifty ended in another state."}, "caution": "Some of these results are doubtful; see the notes after them.", "structure": {"cell": {"a": 3.803, "b": 4.904, "c": 5.811}, "sites": [["Li", "4i", 0, 0, 0.2339], ["O", "8n", 0.3253, 0.2318, 0]], "relaxed_in": "r²SCAN", "starting_structure": "a calculated one from the Alexandria database"}, "values": {"magnetic_order": "none", "kind_of_order_is_decided_in_this_method": true, "net_moment_μB_per_formula_unit": 0.0}, "ground_state": {"method": "r²SCAN", "program": "dft", "energy_above_hull_meV_per_atom": 121}, "notes_on_the_results": {"notes": ["Another structure of this formula, one from the Materials Project in space group Pnnm, lies 80 meV per atom below the crystal.", "No lower state came from starting with parallel or opposed spins."]}}